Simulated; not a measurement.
{"formula": "GdMn4Al8", "space_group": "I4/mmm", "property": "surface energy and work function", "of": {"face": "(1 0 1)", "terminations": ["GdMn2Al2, with Al at 1.23 Å beneath it as cut", "Al, with Al at 0.31 Å and Mn2Al2 at 1.01 Å beneath it as cut"]}, "method": {"name": "r²SCAN on a slab", "program": "dft", "known_error": "In our r²SCAN tests on four faces of Fe and Ni, work functions were 0.25 to 1.0 eV too low, and Fe's mean surface energy matched measurement; other magnets' are untested."}, "notes": ["The slab was started in the crystal's magnetic order, and no other was tried at the face.", "The surface stress is rough: in our test on one face of a metal, it went from 0.8 to 1.9 N/m with the mesh and the thickness.", "The moments are sizes, for each element's outermost atoms, however deep those lie. Each is within a sphere whose radius is about 0.4 of its atom's shortest bond, so a change in that bond at the face changes the value by that alone.", "The cut breaks 22.0 Al–Al (2.80 to 3.27 Å), 17.6 Mn–Al (2.58 to 2.70 Å), 11.0 Gd–Al (3.03 to 3.29 Å), 4.4 Gd–Mn (3.39 Å) and 4.4 Mn–Mn (2.61 Å) bonds per nm², for the two new faces together.", "The slab's two sides differ, so its energy and stress are their means, and any pair of numbers is in the order of the terminations.", "The slab is bare and stoichiometric. A learned potential (PET-OMat, with Tb for Gd) chose its cut and starting positions, from which r²SCAN relaxed it, with its middle held. A reconstruction may have been missed, and no other thickness was tried.", "The remaining notes are on the crystal's structure and ground state.", "r²SCAN can give a metal moments that are too large, or that the real one lacks, and can choose the wrong order."], "caution": "The crystal's structure or ground state is in some doubt; see the notes after the results.", "structure": {"cell": {"a": 8.843, "c": 5.224}, "sites": [["Gd", "2a", 0, 0, 0], ["Mn", "8f", 0.25, 0.25, 0.25], ["Al", "8i", 0.3428, 0, 0], ["Al", "8j", 0.2745, 0.5, 0]], "relaxed_in": "r²SCAN", "starting_structure": "a calculated one from the Open Quantum Materials Database", "slab": {"atoms": 39, "thickness_A": 13.5, "surface_cell": {"a": 6.78, "b": 6.78, "gamma": 81.5}}}, "values": {"mean_surface_energy_J_per_m2": 1.59, "work_function_eV": [3.95, 4.27], "mean_tensile_surface_stress_averaged_over_directions_N_per_m": 0.0, "outer_atoms_move_out_from_slab_middle_A": [{"Mn": 0.12, "Gd": -0.04, "Al": -0.08}, {"Al": -0.14}], "moment_within_spheres_of_topmost_atoms_μB": [{"Mn": 3.98, "Gd": 7.23}, {"Mn": 3.37, "Gd": 7.25}], "their_moment_within_spheres_in_the_crystal_μB": [{"Mn": 2.92, "Gd": 7.23}, {"Mn": 2.92, "Gd": 7.23}]}, "ground_state": {"method": "r²SCAN", "program": "dft", "energy_above_hull_meV_per_atom": 0, "magnetic_order": "ferrimagnetic", "kind_of_order_is_decided_in_this_method": false}, "notes_on_the_results": {"notes": ["Another cut of this face gives 1.59 J/m², as the mean of its two sides.", "The remaining notes are on the crystal's structure and ground state.", "The magnetic order is undecided, since the lowest states are too close to rank with confidence."]}, "run_times": {"this_property": ["The learned potential PET-OMat, first guess at the structure, which DFT may not use (13 atoms): 10 s on 4 vCPUs (AMD EPYC).", "The learned potential PET-OMat, screening and relaxations of candidate slabs, 3 runs (at most 96 atoms): from 53 s (1 face) to 3.8 min (12 faces) on 16 vCPUs (AMD EPYC), summing to 5.8 min.", "r²SCAN relaxation in a fixed cell, 6 runs (spin-polarised, cell with vacuum): from 57 s (26 atoms, 49 k-points, 4 steps) to 6.6 min (78 atoms, 18 k-points, 5 steps) on 16 vCPUs, summing to 14 min.", "r²SCAN single point, 11 runs (spin-polarised): from 35 s (13 atoms, 11×11×11 k-mesh) to 6.4 min (78 atoms, 32 k-points, cell with vacuum) on 16 vCPUs, summing to 22 min.", "Together these used 11 vCPU-hours.", "These runs were for 6 cuts of its faces together."]}}